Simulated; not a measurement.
{"material": "amorphous SiO₂/largely crystalline HfO₂ with an oxide layer of 50% Al and 50% Ca", "family": "dipole layers between amorphous silica and largely crystalline hafnia", "design": {"dopant": "Ca", "codopant": "Al", "share": 50}, "added_cations_1e14_per_cm2": {"Al": 3.63, "Ca": 3.63}, "method": "Learned potentials made this structure. NEP89 quenched the two films, and PET-MAD relaxed them, and then, with every mass set to 25 u, melted the middle of the stack at 5000 K, held it at 3200 K for 4.5 ps, cooled it to 1400 K in 9 ps and then to 100 K, and relaxed it. r²SCAN at 500 eV (PAW, Γ point, dipole correction) then relaxed it for up to 12 steps, towards 0.12 eV/Å. Atoms tagged 0 stayed where the potentials put them, and those tagged 2 moved as one body. The undoped stacks' and crystalline oxides' values were calculated beforehand in the DFT code, with the same PAW files. A threshold shift is the vacuum step of a blank, which is the same stack with a layer of HfO₂, less this stack's.", "check_against_measurements": "This method missed its check: for six elements, differences between mean shifts were 0.32 V off, where 0.25 was allowed and predicting no change gives 0.44. That supports a large change's direction, and not its size. The other quantities are unchecked. Measured with Al alone, in other stacks: +40 mV for each 10¹⁴/cm² (Suarez-Segovia et al., IEEE Electron Device Letters), and +0.12 V for 0.56 nm of its oxide (Zheng et al., IEEE Transactions on Electron Devices, 2022). No measured shift was compared for Ca.", "limits": "There is no silicon channel, gate metal or fixed charge, and the layer was put at the interface by hand. The potentials have no explicit long-range electrostatics. PET-MAD's energies favour large dipoles more than r²SCAN's do, so it probably exaggerates differences between layers. The slab's free faces can set its gap. The melt's height is fixed by an assumed volume for each oxide, which the added thickness mostly repeats.", "note": "This is one small glass. Its step scatters from glass to glass by 0.6 to 1.2 V, depending on the layer, so only the mean of many is a prediction. A state's shares are as the DFT code divides it among the atoms, and another division would give other shares.", "zero_of_the_shifts": "The blank only adds HfO₂ to HfO₂, which should shift nothing, yet its vacuum step lies 0.26 ± 0.05 V from that of the stack with no layer, for an unknown cause. So the zero of these shifts is unsure by about that much, and those from the blank were mostly more negative than the measured ones.", "threshold_shift_of_all_cells_V": {"mean": -0.407, "standard_error": 0.08, "cells": 128, "mean_from_the_stack_with_no_layer": -0.143}, "r2SCAN": {"vacuum_step_hafnia_less_silica_eV": -0.904, "slab_gap_eV": 4.408, "highest_filled_state_shares": {"O": 0.93, "Si": 0.0, "Hf": 0.05, "Ca": 0.01, "Al": 0.0}, "lowest_empty_state_shares": {"O": 0.64, "Si": 0.2, "Hf": 0.04, "Ca": 0.1, "Al": 0.02}, "threshold_shift_V": -1.095, "largest_force_left_eV_per_angstrom": 0.088, "dopants": {"Al": {"effective_coordination_number": 4.64, "oxygen_bond_angstrom": 1.822, "share_of_its_oxygens_on_Si": 0.18, "share_of_its_oxygens_on_Hf": 0.88}, "Ca": {"effective_coordination_number": 4.31, "oxygen_bond_angstrom": 2.333, "share_of_its_oxygens_on_Si": 0.5, "share_of_its_oxygens_on_Hf": 0.62}}, "Si_O_Si_bridges": 44, "oxygens_on_one_Si": 8, "O_O_bonds": 0}, "HSE06_on_that_structure": {"vacuum_step_hafnia_less_silica_eV": -0.985, "slab_gap_eV": 5.381}, "structure_from_the_learned_potentials": {"cell_angstrom": [10.5, 10.5, 29.0], "elements": "O O O O Si O O Si O O O Si O O Si O O Si O O O O O O O O O O Si O Si O Si O O Si O Si O O O O Si O Si O O Si O O Si Si Si O O Si O O O O O Si Si O Si Si O Si Si Si O O O O O O O O O O O Hf Hf O Hf Hf O O O O O O O O O O O O O Hf O Hf O Hf O O O Hf O O O O Hf O O O O O Hf O Hf O Hf Hf Hf Hf Hf Hf Hf Hf O O O Hf Hf O O Hf O O O Hf O Hf Ca O O O Al O O O Al O O Al Ca Ca O Ca O Al", "tags": "101111010100111100110011010010011000100010010101010101110000000101001001112111112221212111222121222222121211122211112212112111112122122222221112111111111111111111", "positions_angstrom": [[1.259, 2.135, 9.916], [8.316, 8.392, 5.654], [4.351, 3.852, 12.041], [2.532, 8.222, 15.665], [0.433, 3.252, 10.722], [8.614, 4.459, 12.658], [6.318, 6.711, 5.475], [4.18, 2.205, 12.059], [1.421, 1.264, 5.729], [6.333, 0.508, 10.369], [6.534, 1.057, 6.154], [5.37, 5.598, 6.167], [4.091, 9.55, 10.691], [4.378, 5.005, 9.696], [7.4, 8.476, 11.435], [10.433, 2.545, 12.141], [9.181, 1.003, 5.795], [1.27, 0.757, 9.026], [7.197, 9.784, 12.415], [8.889, 2.214, 14.239], [0.269, 9.429, 5.93], [5.67, 9.144, 5.962], [6.036, 7.962, 10.694], [3.534, 7.463, 9.401], [2.613, 5.385, 7.77], [6.505, 5.201, 11.342], [7.86, 4.992, 8.331], [8.038, 2.604, 7.512], [4.914, 5.13, 11.203], [3.978, 0.631, 5.93], [2.709, 4.539, 6.386], [8.96, 5.983, 10.436], [4.436, 7.943, 10.668], [3.137, 3.019, 6.683], [5.168, 0.045, 8.227], [8.206, 8.943, 8.554], [1.229, 10.051, 10.04], [0.126, 0.5, 6.313], [1.202, 4.577, 5.793], [2.591, 0.856, 8.099], [9.528, 3.549, 9.927], [9.595, 8.329, 7.975], [6.825, 8.054, 6.236], [4.189, 6.596, 11.715], [2.78, 1.459, 6.598], [4.023, 1.582, 10.528], [8.992, 4.563, 5.992], [8.021, 5.664, 11.733], [10.44, 6.802, 6.001], [2.921, 1.855, 13.022], [10.389, 5.257, 6.474], [1.462, 7.933, 14.467], [3.793, 6.082, 8.611], [1.054, 6.328, 14.481], [7.904, 1.938, 11.882], [6.787, 0.802, 11.894], [3.939, 5.173, 5.498], [8.042, 10.459, 7.988], [7.034, 8.044, 7.865], [0.086, 0.824, 7.925], [4.993, 6.322, 7.567], [9.786, 8.22, 6.36], [7.77, 4.099, 6.982], [8.318, 8.881, 10.17], [9.235, 4.966, 9.201], [4.825, 0.307, 9.818], [6.305, 4.276, 6.323], [5.329, 0.082, 6.604], [8.95, 2.81, 12.784], [7.97, 1.132, 6.877], [10.423, 5.112, 8.109], [1.897, 8.272, 12.952], [3.087, 3.286, 15.765], [9.849, 3.468, 19.861], [5.742, 7.098, 23.471], [1.932, 7.156, 19.324], [7.38, 1.872, 17.752], [9.92, 7.23, 19.788], [4.618, 0.061, 19.9], [2.088, 1.459, 17.818], [8.505, 1.846, 21.708], [1.785, 8.843, 23.097], [4.371, 0.094, 21.998], [4.566, 1.672, 17.942], [9.619, 3.596, 21.998], [8.607, 6.91, 18.252], [5.783, 5.341, 21.515], [7.102, 7.126, 19.527], [1.941, 0.236, 19.996], [1.929, 3.616, 19.324], [8.184, 7.092, 23.523], [2.932, 0.094, 23.522], [3.256, 5.344, 21.71], [4.631, 3.532, 19.84], [0.492, 7.096, 23.469], [1.871, 5.267, 17.346], [5.742, 3.594, 23.473], [0.535, 8.842, 21.512], [2.933, 3.594, 23.525], [1.784, 5.344, 23.097], [8.184, 0.093, 23.521], [7.037, 8.843, 23.098], [9.952, 5.289, 18.121], [1.785, 1.842, 23.097], [9.786, 3.681, 16.127], [0.533, 5.344, 21.511], [9.891, 0.106, 19.82], [1.04, 8.97, 19.452], [2.724, 9.419, 18.044], [3.256, 1.845, 21.709], [8.507, 8.843, 21.708], [8.504, 5.345, 21.707], [1.839, 10.107, 16.331], [8.193, 8.79, 17.537], [8.983, 0.181, 16.064], [3.446, 0.427, 15.416], [8.184, 3.595, 23.525], [5.783, 1.836, 21.515], [0.27, 5.386, 16.17], [0.532, 1.835, 21.513], [5.87, 5.294, 19.335], [4.647, 7.088, 19.817], [7.036, 1.842, 23.099], [5.906, 8.775, 19.379], [3.326, 3.54, 17.721], [0.975, 5.436, 19.427], [0.759, 1.87, 19.397], [8.606, 3.569, 18.209], [4.37, 3.595, 22.001], [5.999, 1.874, 19.416], [2.933, 7.094, 23.523], [5.784, 8.842, 21.515], [0.334, 9.048, 14.945], [9.621, 0.095, 21.996], [7.036, 5.344, 23.099], [3.256, 8.844, 21.708], [0.492, 3.596, 23.467], [4.371, 7.096, 21.998], [5.743, 0.095, 23.471], [0.492, 0.094, 23.469], [5.292, 8.899, 17.537], [8.657, 0.22, 18.178], [7.145, 3.575, 19.64], [9.621, 7.095, 21.996], [1.932, 6.014, 12.348], [0.994, 1.305, 15.244], [0.194, 9.41, 17.605], [7.444, 5.266, 17.822], [9.553, 8.923, 16.227], [9.607, 7.082, 16.333], [9.929, 1.86, 17.803], [7.089, 0.014, 19.446], [9.819, 1.832, 15.69], [4.591, 5.098, 17.78], [7.911, 7.199, 12.341], [2.639, 1.912, 14.827], [3.548, 7.23, 17.612], [1.654, 10.398, 12.064], [1.247, 4.576, 11.012], [5.491, 0.23, 16.328], [5.492, 1.43, 12.697], [3.291, 0.459, 18.785]]}, "structure_after_r2SCAN": {"cell_angstrom": [10.5, 10.5, 29.0], "elements": "O O O O Si O O Si O O O Si O O Si O O Si O O O O O O O O O O Si O Si O Si O O Si O Si O O O O Si O Si O O Si O O Si Si Si O O Si O O O O O Si Si O Si Si O Si Si Si O O O O O O O O O O O Hf Hf O Hf Hf O O O O O O O O O O O O O Hf O Hf O Hf O O O Hf O O O O Hf O O O O O Hf O Hf O Hf Hf Hf Hf Hf Hf Hf Hf O O O Hf Hf O O Hf O O O Hf O Hf Ca O O O Al O O O Al O O Al Ca Ca O Ca O Al", "tags": "101111010100111100110011010010011000100010010101010101110000000101001001112111112221212111222121222222121211122211112212112111112122122222221112111111111111111111", "positions_angstrom": [[1.269, 2.136, 9.929], [8.316, 8.392, 5.654], [4.536, 3.905, 12.014], [2.798, 8.421, 15.198], [0.48, 3.306, 10.701], [8.603, 4.57, 12.565], [6.318, 6.711, 5.475], [4.282, 2.301, 11.898], [1.421, 1.264, 5.729], [6.4, 0.496, 10.322], [6.534, 1.057, 6.154], [5.37, 5.598, 6.167], [4.081, 9.646, 10.589], [4.364, 5.035, 9.703], [7.387, 8.57, 11.439], [10.451, 2.636, 12.13], [9.181, 1.003, 5.795], [1.27, 0.757, 9.026], [7.294, 9.897, 12.409], [8.772, 2.386, 14.158], [0.269, 9.429, 5.93], [5.67, 9.144, 5.962], [5.993, 8.087, 10.766], [3.493, 7.471, 9.406], [2.613, 5.385, 7.77], [6.512, 5.389, 11.241], [7.86, 4.992, 8.331], [8.038, 2.604, 7.512], [4.906, 5.245, 11.206], [3.978, 0.631, 5.93], [2.709, 4.539, 6.386], [9.026, 6.051, 10.396], [4.381, 8.044, 10.688], [3.137, 3.019, 6.683], [5.168, 0.045, 8.227], [8.206, 8.943, 8.554], [1.169, 10.086, 10.072], [0.126, 0.5, 6.313], [1.202, 4.577, 5.793], [2.591, 0.856, 8.099], [9.547, 3.567, 9.929], [9.595, 8.329, 7.975], [6.825, 8.054, 6.236], [4.143, 6.677, 11.686], [2.78, 1.459, 6.598], [4.179, 1.731, 10.361], [8.992, 4.563, 5.992], [8.016, 5.784, 11.674], [10.44, 6.802, 6.001], [2.953, 1.983, 12.737], [10.389, 5.257, 6.474], [1.765, 8.167, 13.971], [3.793, 6.082, 8.611], [1.276, 6.606, 13.876], [7.953, 2.031, 11.748], [6.852, 0.883, 11.818], [3.939, 5.173, 5.498], [8.042, 10.459, 7.988], [7.034, 8.044, 7.865], [0.086, 0.824, 7.925], [4.993, 6.322, 7.567], [9.786, 8.22, 6.36], [7.77, 4.099, 6.982], [8.32, 8.894, 10.16], [9.235, 4.966, 9.201], [4.875, 0.357, 9.786], [6.305, 4.276, 6.323], [5.329, 0.082, 6.604], [8.932, 2.944, 12.696], [7.97, 1.132, 6.877], [10.423, 5.112, 8.109], [2.17, 8.616, 12.482], [3.318, 3.555, 15.359], [10.106, 3.729, 19.365], [6.007, 7.365, 22.965], [2.214, 7.408, 18.883], [7.611, 2.114, 17.281], [10.198, 7.428, 19.269], [4.891, 0.335, 19.392], [2.298, 1.648, 17.316], [8.77, 2.114, 21.202], [2.05, 9.111, 22.591], [4.636, 0.362, 21.492], [4.793, 1.955, 17.464], [9.884, 3.864, 21.492], [8.892, 7.127, 17.728], [6.048, 5.609, 21.009], [7.389, 7.377, 19.012], [2.225, 0.513, 19.52], [2.171, 3.871, 18.815], [8.449, 7.36, 23.017], [3.198, 0.362, 23.015], [3.521, 5.612, 21.203], [4.888, 3.812, 19.32], [0.757, 7.364, 22.963], [2.186, 5.601, 16.889], [6.007, 3.861, 22.966], [0.8, 9.11, 21.006], [3.198, 3.861, 23.019], [2.049, 5.611, 22.591], [8.449, 0.361, 23.015], [7.302, 9.111, 22.592], [10.219, 5.482, 17.552], [2.05, 2.11, 22.591], [10.354, 3.914, 15.434], [0.798, 5.612, 21.005], [10.172, 0.381, 19.304], [1.348, 9.226, 18.981], [3.008, 9.644, 17.599], [3.521, 2.113, 21.202], [8.772, 9.111, 21.202], [8.769, 5.613, 21.201], [2.104, 10.303, 15.893], [8.469, 9.016, 17.094], [9.278, 0.359, 15.627], [3.685, 0.691, 15.049], [8.448, 3.863, 23.018], [6.048, 2.104, 21.009], [0.636, 5.646, 15.628], [0.797, 2.103, 21.007], [6.147, 5.585, 18.84], [4.932, 7.364, 19.298], [7.3, 2.11, 22.593], [6.204, 9.041, 18.866], [3.613, 3.857, 17.29], [1.21, 5.711, 18.91], [1.02, 2.121, 18.891], [8.818, 3.822, 17.774], [4.635, 3.863, 21.495], [6.242, 2.119, 18.922], [3.198, 7.361, 23.016], [6.049, 9.11, 21.008], [0.616, 9.288, 14.436], [9.886, 0.363, 21.49], [7.301, 5.612, 22.593], [3.521, 9.112, 21.202], [0.758, 3.864, 22.961], [4.636, 7.364, 21.492], [6.008, 0.363, 22.964], [0.757, 0.362, 22.963], [5.593, 9.241, 17.036], [8.908, 0.447, 17.701], [7.405, 3.832, 19.182], [9.886, 7.362, 21.49], [1.508, 6.66, 11.475], [1.19, 1.454, 14.782], [0.484, 9.594, 17.135], [7.7, 5.5, 17.325], [9.833, 9.139, 15.754], [9.886, 7.321, 15.822], [10.144, 2.152, 17.269], [7.371, 0.274, 18.995], [10.079, 2.06, 15.33], [4.893, 5.388, 17.279], [7.958, 7.301, 12.312], [2.811, 2.158, 14.516], [3.831, 7.488, 17.134], [1.35, 10.796, 12.128], [1.3, 4.634, 10.911], [5.789, 0.586, 15.794], [5.548, 1.486, 12.608], [3.556, 0.715, 18.286]]}, "run_times": ["melt and quench of 2 cells with the learned potential PET-MAD, 64 runs (162 atoms): 1,917 to 4,628 s each on 4 vCPUs (AMD EPYC, Intel Xeon).", "r²SCAN relaxation, 128 runs (162 atoms): 103 to 1,247 s each on 16 vCPUs (AMD EPYC, Intel Xeon).", "HSE06 single point, 4 runs (162 atoms): 404 to 486 s each on 16 vCPUs (AMD EPYC)."]}